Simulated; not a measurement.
{"material": "amorphous Ta₀.₆Si₀.₄O₂.₃ on In₂AsP", "family": "amorphous insulators on silicon, germanium and other cubic channels", "design": {"channel": "In2AsP", "host": "Ta", "guest": "Si", "share": 0.4, "nitrogen": 0}, "what": "one periodic stack of amorphous Ta₀.₆Si₀.₄O₂.₃ and In₂AsP(001), with two interfaces", "formula": "In48Ta28As20O120P20Si19", "method": "A stack is periodic, with two abrupt interfaces on In₂AsP(001), and has no native oxide, interlayer, hydrogen or fixed charge. Both of the channel's faces end in In. The insulator has just enough extra anions to take the electrons of the faces' cut bonds. The channel is an unstrained, ordered cell of eight atoms, and not a random alloy. The insulator was melted and quenched between the faces by the learned potential PET-MAD, with every mass set to 25 u, under restraints that keep the channel whole, its back bonds free of anions, the anions apart and the film unpolarised. Then r²SCAN relaxed it for up to about eight steps at one k-point, with the channel's inner planes held, and lined up the two sides by the potentials at their atoms. The insulator's edges are medians over 6 cells of the glass alone, which PET-MAD quenched and r²SCAN relaxed. They are from PBE0 with 1/ε∞ of exact exchange, in one snapshot of PET-MAD's zero-point and 300 K vibrations. The channel's edges are HSE06's at r²SCAN's lattice, with the valence edge raised as spin–orbit coupling raises r²SCAN's. The code is our DFT code, but for the channel's lattice and spin–orbit shift and the glass's ε∞, which are VASP's.", "check_against_measurements": {"summary": "This method failed its check, against internal photoemission from one group on 12 channels and photoemission from seven groups on silicon. Between channels, a change in the insulator's conduction edge over the channel's valence edge was 0.68 eV off (root mean square), where 0.5 was allowed and predicting no change gives 0.70. A change of insulator was 0.69 eV off for electrons, against 0.64, and 0.87 for holes, against 0.92. Without silica, both were about twice as far off as predicting no change. Against internal photoemission, the conduction edges of insulators other than silica lay 0.5 eV too low on silicon, on average, and 0.5 eV too high on germanium. Barriers for holes were 0.7 eV too high on average, and Al₂O₃'s and HfO₂'s on silicon 0.9 to 2.3 eV too high. Nine of the alloy channels weren't compared, SiGe among them. The channel's gap, which the barrier for electrons subtracts, is unchecked, as are the density, the permittivity and the bonds.", "properties": {}}, "caveats": ["The potential feels no long-range field, and it sets where the ions near the interface end up, and so the interface's dipole. Melting eight pairs again in r²SCAN moved their mean barriers by up to 0.7 eV, and the standard errors leave that out.", "A stack has a gap if r²SCAN gives it over 0.3 eV at its one k-point. The others are averaged in, and the mean is unsound if they are the majority.", "By our own rule, a cell is partly crystallised if its cations' strongest Bragg peak is over half a perfect crystal's. Glassy ones have 0.15 to 0.4 of it, and some lie between.", "The hybrid's gaps of these glasses can miss those of real films by about 2 eV either way. Silica's is 9.9 eV against a measured 8.9 (Afanas'ev and Stesmans, 2000)."], "this_stack": {"electron_barrier_ev": 2.505, "hole_barrier_ev": 3.128, "r2scan_gap_at_one_k_point_ev": 1.516}, "mean_of_all_stacks": {"electron_barrier_ev": 2.544, "hole_barrier_ev": 3.091, "percent_with_a_gap": 100.0}, "partly_crystallised": false, "strongest_bragg_peak_of_the_cations": 0.178, "mean_atom_of_the_channel_faces": {"bonds_to_insulator_anions": 2.562, "bonds_to_insulator_cations": 0.125, "bonds_along_the_face": 0.0, "share_with_under_four_bonds": 0.062}, "largest_force_left_ev_angstrom": 0.118, "quench_ps": 13.8, "structure_from_learned_potential": {"lattice_angstrom": [[12.012, 0.0, 0.0], [0.0, 12.012, 0.0], [0.0, 0.0, 34.148]], "sites_fractional": [["In", 0.0455, 0.0156, 0.4467], ["In", 0.2694, 0.2648, 0.4462], ["In", 0.9815, 0.4648, 0.4406], ["In", 0.2471, 0.7703, 0.4369], ["In", 0.4958, 0.9929, 0.4255], ["In", 0.7485, 0.2511, 0.4295], ["In", 0.4968, 0.4844, 0.4471], ["In", 0.7132, 0.7509, 0.4396], ["P", 0.1253, 0.3676, 0.3978], ["As", 0.3635, 0.1323, 0.3894], ["P", 0.1189, 0.8814, 0.3937], ["As", 0.3754, 0.6217, 0.3991], ["P", 0.6244, 0.3869, 0.3938], ["As", 0.8903, 0.1143, 0.3997], ["P", 0.6234, 0.8684, 0.3873], ["As", 0.8691, 0.626, 0.4037], ["In", 0.0055, 0.2468, 0.3524], ["In", 0.2421, 0.9992, 0.3493], ["In", 0.9983, 0.7462, 0.3535], ["In", 0.2431, 0.4991, 0.3535], ["In", 0.5059, 0.2529, 0.3511], ["In", 0.7525, 0.0032, 0.3515], ["In", 0.4963, 0.7393, 0.3499], ["In", 0.75, 0.5075, 0.3519], ["P", 0.125, 0.125, 0.3078], ["As", 0.375, 0.375, 0.3078], ["P", 0.125, 0.625, 0.3078], ["As", 0.375, 0.875, 0.3078], ["P", 0.625, 0.125, 0.3078], ["As", 0.875, 0.375, 0.3078], ["P", 0.625, 0.625, 0.3078], ["As", 0.875, 0.875, 0.3078], ["In", 0.004, 0.0, 0.2638], ["In", 0.246, 0.25, 0.2638], ["In", 0.004, 0.5, 0.2638], ["In", 0.246, 0.75, 0.2638], ["In", 0.504, 0.0, 0.2638], ["In", 0.746, 0.25, 0.2638], ["In", 0.504, 0.5, 0.2638], ["In", 0.746, 0.75, 0.2638], ["P", 0.125, 0.375, 0.2198], ["As", 0.375, 0.125, 0.2198], ["P", 0.125, 0.875, 0.2198], ["As", 0.375, 0.625, 0.2198], ["P", 0.625, 0.375, 0.2198], ["As", 0.875, 0.125, 0.2198], ["P", 0.625, 0.875, 0.2198], ["As", 0.875, 0.625, 0.2198], ["In", 0.004, 0.25, 0.1759], ["In", 0.246, 0.0, 0.1759], ["In", 0.004, 0.75, 0.1759], ["In", 0.246, 0.5, 0.1759], ["In", 0.504, 0.25, 0.1759], ["In", 0.746, 0.0, 0.1759], ["In", 0.504, 0.75, 0.1759], ["In", 0.746, 0.5, 0.1759], ["P", 0.125, 0.125, 0.1319], ["As", 0.375, 0.375, 0.1319], ["P", 0.125, 0.625, 0.1319], ["As", 0.375, 0.875, 0.1319], ["P", 0.625, 0.125, 0.1319], ["As", 0.875, 0.375, 0.1319], ["P", 0.625, 0.625, 0.1319], ["As", 0.875, 0.875, 0.1319], ["In", 0.0086, 0.9972, 0.0882], ["In", 0.2513, 0.2474, 0.0902], ["In", 0.9991, 0.5073, 0.0891], ["In", 0.2488, 0.7518, 0.0855], ["In", 0.5056, 0.9999, 0.0863], ["In", 0.738, 0.2557, 0.0883], ["In", 0.5021, 0.5029, 0.0889], ["In", 0.7446, 0.7516, 0.0893], ["P", 0.1365, 0.3844, 0.0514], ["As", 0.386, 0.1411, 0.0432], ["P", 0.1337, 0.8903, 0.0403], ["As", 0.3815, 0.6247, 0.0439], ["P", 0.6225, 0.3827, 0.045], ["As", 0.8701, 0.1229, 0.0466], ["P", 0.6194, 0.8627, 0.0424], ["As", 0.8778, 0.636, 0.0461], ["In", 0.9975, 0.2719, 0.016], ["In", 0.2409, 0.0409, 0.9993], ["In", 0.0204, 0.7458, 0.0009], ["In", 0.2574, 0.485, 0.9994], ["In", 0.4964, 0.278, 0.9959], ["In", 0.7825, 0.9536, 0.0103], ["In", 0.5225, 0.7168, 0.9909], ["In", 0.7277, 0.5241, 0.0021], ["Ta", 0.7112, 0.9454, 0.5266], ["O", 0.8391, 0.4727, 0.6839], ["Ta", 0.2191, 0.5552, 0.4983], ["Si", 0.8036, 0.0072, 0.7741], ["O", 0.186, 0.6416, 0.9109], ["Ta", 0.8916, 0.6984, 0.8389], ["O", 0.146, 0.2679, 0.8278], ["O", 0.2887, 0.4538, 0.8132], ["O", 0.6277, 0.9618, 0.58], ["O", 0.3543, 0.4537, 0.8905], ["O", 0.0345, 0.4745, 0.7989], ["Ta", 0.4705, 0.9057, 0.8422], ["Ta", 0.5207, 0.4053, 0.5543], ["Ta", 0.5329, 0.1921, 0.4843], ["O", 0.9518, 0.3498, 0.7353], ["O", 0.8905, 0.4264, 0.0005], ["O", 0.0523, 0.1685, 0.7637], ["O", 0.1577, 0.9757, 0.7695], ["O", 0.6097, 0.2223, 0.821], ["O", 0.731, 0.6068, 0.6371], ["O", 0.8631, 0.1548, 0.7036], ["O", 0.9577, 0.6954, 0.5391], ["Si", 0.0689, 0.5955, 0.7801], ["O", 0.8999, 0.7227, 0.6113], ["Ta", 0.065, 0.5414, 0.9066], ["O", 0.4655, 0.8582, 0.4687], ["Si", 0.5154, 0.6378, 0.8427], ["O", 0.0505, 0.483, 0.4971], ["O", 0.3885, 0.1707, 0.6022], ["O", 0.8514, 0.4986, 0.5253], ["O", 0.007, 0.618, 0.8641], ["Ta", 0.9958, 0.548, 0.5448], ["O", 0.3994, 0.0177, 0.5411], ["O", 0.0221, 0.2561, 0.6588], ["O", 0.8623, 0.3532, 0.466], ["O", 0.2695, 0.8209, 0.9464], ["O", 0.7297, 0.2712, 0.8853], ["O", 0.5512, 0.7694, 0.8377], ["O", 0.3605, 0.4036, 0.5691], ["O", 0.771, 0.8923, 0.9135], ["O", 0.7488, 0.3814, 0.9496], ["O", 0.8907, 0.8618, 0.9783], ["Ta", 0.6984, 0.143, 0.7204], ["O", 0.3677, 0.5813, 0.7522], ["O", 0.1801, 0.1175, 0.4659], ["O", 0.5645, 0.1569, 0.7463], ["Ta", 0.8909, 0.2921, 0.6854], ["Ta", 0.887, 0.5847, 0.6382], ["O", 0.5948, 0.0698, 0.521], ["Si", 0.2485, 0.6892, 0.9489], ["O", 0.5856, 0.6583, 0.4695], ["O", 0.022, 0.8759, 0.5743], ["O", 0.438, 0.3298, 0.7623], ["Ta", 0.2773, 0.0329, 0.5047], ["O", 0.7386, 0.9944, 0.7326], ["Si", 0.0526, 0.9789, 0.545], ["O", 0.4525, 0.0412, 0.8064], ["O", 0.4903, 0.2498, 0.5391], ["O", 0.9281, 0.4723, 0.9226], ["O", 0.8125, 0.0675, 0.5291], ["O", 0.4902, 0.8436, 0.9536], ["O", 0.6652, 0.1241, 0.6671], ["O", 0.9837, 0.693, 0.7921], ["O", 0.0034, 0.0914, 0.5655], ["O", 0.9349, 0.9811, 0.7721], ["O", 0.6057, 0.2158, 0.9537], ["O", 0.1843, 0.9957, 0.5476], ["O", 0.9401, 0.2634, 0.8252], ["O", 0.7532, 0.3944, 0.8138], ["O", 0.7273, 0.6905, 0.9707], ["O", 0.6131, 0.126, 0.4419], ["Ta", 0.2772, 0.3575, 0.8572], ["O", 0.8106, 0.853, 0.5564], ["O", 0.9579, 0.2751, 0.9548], ["O", 0.4496, 0.3088, 0.4586], ["Ta", 0.573, 0.5834, 0.6442], ["Si", 0.6597, 0.305, 0.9243], ["O", 0.5301, 0.503, 0.6011], ["O", 0.3451, 0.0194, 0.9534], ["O", 0.1385, 0.4253, 0.9539], ["O", 0.3532, 0.425, 0.6999], ["Si", 0.0498, 0.0449, 0.7827], ["O", 0.6142, 0.1904, 0.5981], ["Ta", 0.5076, 0.0823, 0.5752], ["Ta", 0.1285, 0.2743, 0.9329], ["O", 0.2657, 0.4228, 0.4779], ["O", 0.1481, 0.1817, 0.9768], ["O", 0.2556, 0.9012, 0.4779], ["Ta", 0.5167, 0.8365, 0.5872], ["Ta", 0.2949, 0.2646, 0.5755], ["Si", 0.1153, 0.5598, 0.6903], ["O", 0.781, 0.1445, 0.7811], ["O", 0.365, 0.9225, 0.7275], ["O", 0.6725, 0.2865, 0.4888], ["O", 0.3907, 0.9072, 0.8884], ["O", 0.3895, 0.6372, 0.8269], ["O", 0.1236, 0.4361, 0.6713], ["Si", 0.7182, 0.1799, 0.6273], ["O", 0.35, 0.8666, 0.8084], ["Ta", 0.8266, 0.7539, 0.9362], ["Ta", 0.4737, 0.2023, 0.7933], ["O", 0.7378, 0.9329, 0.8053], ["Ta", 0.3176, 0.9818, 0.77], ["O", 0.7097, 0.5136, 0.7508], ["O", 0.8778, 0.2628, 0.5505], ["Si", 0.0449, 0.1928, 0.8469], ["Ta", 0.7922, 0.3556, 0.5188], ["Ta", 0.4667, 0.5045, 0.9283], ["Ta", 0.3081, 0.2972, 0.7302], ["Si", 0.8772, 0.1314, 0.564], ["O", 0.3319, 0.1509, 0.7571], ["Si", 0.355, 0.5599, 0.7056], ["O", 0.3527, 0.6451, 0.495], ["O", 0.8157, 0.1091, 0.6052], ["O", 0.7336, 0.8855, 0.4777], ["O", 0.1742, 0.6529, 0.987], ["O", 0.0075, 0.9586, 0.5012], ["O", 0.4497, 0.9599, 0.6102], ["Ta", 0.7623, 0.2419, 0.8315], ["O", 0.149, 0.6418, 0.4609], ["Si", 0.8837, 0.3878, 0.9552], ["O", 0.3647, 0.6213, 0.9523], ["Ta", 0.4833, 0.7425, 0.5015], ["O", 0.6181, 0.4748, 0.6824], ["Ta", 0.7592, 0.955, 0.8615], ["O", 0.7821, 0.6183, 0.8119], ["O", 0.5673, 0.5541, 0.9707], ["O", 0.3926, 0.3997, 0.9701], ["O", 0.0417, 0.1972, 0.8933], ["O", 0.7857, 0.291, 0.6416], ["Si", 0.7062, 0.5149, 0.7985], ["O", 0.1845, 0.3535, 0.7541], ["O", 0.9471, 0.4997, 0.5973], ["O", 0.1557, 0.5659, 0.5509], ["O", 0.1766, 0.3006, 0.6098], ["O", 0.5853, 0.5473, 0.8166], ["O", 0.384, 0.2558, 0.8361], ["O", 0.5604, 0.7364, 0.6255], ["O", 0.0686, 0.5675, 0.734], ["O", 0.2354, 0.2446, 0.6828], ["O", 0.6033, 0.9774, 0.8635], ["O", 0.2567, 0.2563, 0.9044], ["O", 0.6013, 0.8072, 0.535], ["Si", 0.311, 0.5775, 0.7955], ["O", 0.5631, 0.3903, 0.9114], ["O", 0.0511, 0.0671, 0.8304], ["O", 0.5198, 0.6084, 0.8888], ["Si", 0.3794, 0.8998, 0.9368], ["O", 0.4126, 0.7642, 0.5555], ["O", 0.972, 0.6862, 0.9438], ["Si", 0.7215, 0.4473, 0.7101], ["O", 0.4089, 0.0963, 0.4737], ["O", 0.8846, 0.85, 0.8486], ["Ta", 0.041, 0.3253, 0.7785], ["O", 0.5121, 0.4843, 0.51], ["O", 0.7315, 0.3139, 0.7183], ["O", 0.6788, 0.3885, 0.5565], ["O", 0.4514, 0.6136, 0.6787], ["O", 0.0176, 0.6229, 0.6659], ["Si", 0.9198, 0.7917, 0.5712], ["O", 0.191, 0.637, 0.7934], ["O", 0.8074, 0.6778, 0.8884], ["O", 0.8141, 0.0965, 0.8573], ["O", 0.2594, 0.2029, 0.5283], ["O", 0.1275, 0.4225, 0.8797], ["Si", 0.1451, 0.31, 0.6559], ["O", 0.2387, 0.6117, 0.689]]}, "structure_after_r2scan": {"lattice_angstrom": [[12.012, 0.0, 0.0], [0.0, 12.012, 0.0], [0.0, 0.0, 34.148]], "sites_fractional": [["In", 0.0346, 0.0096, 0.4457], ["In", 0.261, 0.267, 0.4531], ["In", 0.9783, 0.4692, 0.4415], ["In", 0.2418, 0.7642, 0.4359], ["In", 0.4929, 0.9934, 0.4248], ["In", 0.7427, 0.2518, 0.4293], ["In", 0.4941, 0.4845, 0.4479], ["In", 0.7088, 0.75, 0.4398], ["P", 0.1239, 0.3668, 0.4003], ["As", 0.3568, 0.1354, 0.3917], ["P", 0.1163, 0.8796, 0.393], ["As", 0.3738, 0.6192, 0.3995], ["P", 0.6192, 0.3875, 0.3937], ["As", 0.8853, 0.1148, 0.3998], ["P", 0.622, 0.8684, 0.3873], ["As", 0.8661, 0.6275, 0.4041], ["In", 0.0057, 0.2469, 0.3533], ["In", 0.2425, 0.9998, 0.3499], ["In", 0.9964, 0.7445, 0.3532], ["In", 0.2412, 0.4966, 0.3542], ["In", 0.5018, 0.2492, 0.3518], ["In", 0.7512, 0.0024, 0.3514], ["In", 0.4948, 0.7379, 0.3501], ["In", 0.7486, 0.5064, 0.3523], ["P", 0.125, 0.125, 0.3078], ["As", 0.375, 0.375, 0.3078], ["P", 0.125, 0.625, 0.3078], ["As", 0.375, 0.875, 0.3078], ["P", 0.625, 0.125, 0.3078], ["As", 0.875, 0.375, 0.3078], ["P", 0.625, 0.625, 0.3078], ["As", 0.875, 0.875, 0.3078], ["In", 0.004, 0.0, 0.2638], ["In", 0.246, 0.25, 0.2638], ["In", 0.004, 0.5, 0.2638], ["In", 0.246, 0.75, 0.2638], ["In", 0.504, 0.0, 0.2638], ["In", 0.746, 0.25, 0.2638], ["In", 0.504, 0.5, 0.2638], ["In", 0.746, 0.75, 0.2638], ["P", 0.125, 0.375, 0.2198], ["As", 0.375, 0.125, 0.2198], ["P", 0.125, 0.875, 0.2198], ["As", 0.375, 0.625, 0.2198], ["P", 0.625, 0.375, 0.2198], ["As", 0.875, 0.125, 0.2198], ["P", 0.625, 0.875, 0.2198], ["As", 0.875, 0.625, 0.2198], ["In", 0.004, 0.25, 0.1759], ["In", 0.246, 0.0, 0.1759], ["In", 0.004, 0.75, 0.1759], ["In", 0.246, 0.5, 0.1759], ["In", 0.504, 0.25, 0.1759], ["In", 0.746, 0.0, 0.1759], ["In", 0.504, 0.75, 0.1759], ["In", 0.746, 0.5, 0.1759], ["P", 0.125, 0.125, 0.1319], ["As", 0.375, 0.375, 0.1319], ["P", 0.125, 0.625, 0.1319], ["As", 0.375, 0.875, 0.1319], ["P", 0.625, 0.125, 0.1319], ["As", 0.875, 0.375, 0.1319], ["P", 0.625, 0.625, 0.1319], ["As", 0.875, 0.875, 0.1319], ["In", 0.0114, 0.9932, 0.0877], ["In", 0.2545, 0.2434, 0.0893], ["In", 0.002, 0.5044, 0.0887], ["In", 0.2533, 0.7464, 0.0845], ["In", 0.5082, 0.9961, 0.0863], ["In", 0.7414, 0.2512, 0.0881], ["In", 0.5034, 0.5007, 0.0877], ["In", 0.7465, 0.7497, 0.0886], ["P", 0.1374, 0.3792, 0.0496], ["As", 0.3847, 0.1292, 0.0421], ["P", 0.1318, 0.8787, 0.0391], ["As", 0.3826, 0.6182, 0.0405], ["P", 0.6202, 0.3716, 0.044], ["As", 0.8698, 0.1153, 0.0457], ["P", 0.6195, 0.8591, 0.041], ["As", 0.875, 0.6278, 0.0453], ["In", 0.9968, 0.2643, 0.0159], ["In", 0.2444, 0.0221, 0.9978], ["In", 0.0158, 0.7344, 0.999], ["In", 0.2584, 0.4711, 0.9962], ["In", 0.4981, 0.2597, 0.9944], ["In", 0.7808, 0.9505, 0.0069], ["In", 0.5345, 0.7064, 0.9895], ["In", 0.7288, 0.51, 0.0017], ["Ta", 0.703, 0.9465, 0.5274], ["O", 0.8335, 0.4587, 0.6827], ["Ta", 0.208, 0.5621, 0.5], ["Si", 0.7981, 0.9863, 0.7703], ["O", 0.1766, 0.6269, 0.908], ["Ta", 0.8795, 0.6744, 0.837], ["O", 0.1391, 0.2437, 0.8253], ["O", 0.2854, 0.4303, 0.8094], ["O", 0.6169, 0.9585, 0.5798], ["O", 0.3579, 0.4254, 0.8868], ["O", 0.0251, 0.4484, 0.7976], ["Ta", 0.4606, 0.8797, 0.8385], ["Ta", 0.5154, 0.4127, 0.555], ["Ta", 0.5262, 0.1933, 0.485], ["O", 0.9496, 0.3306, 0.7323], ["O", 0.8881, 0.417, 0.9968], ["O", 0.0413, 0.1445, 0.7613], ["O", 0.1517, 0.9557, 0.7674], ["O", 0.6043, 0.1939, 0.8173], ["O", 0.7264, 0.6185, 0.6473], ["O", 0.8614, 0.1402, 0.698], ["O", 0.9425, 0.6987, 0.5387], ["Si", 0.0595, 0.5699, 0.7798], ["O", 0.8941, 0.7227, 0.612], ["Ta", 0.0633, 0.5192, 0.9024], ["O", 0.467, 0.8596, 0.4694], ["Si", 0.5058, 0.6139, 0.8415], ["O", 0.0407, 0.4857, 0.4991], ["O", 0.3766, 0.1726, 0.6003], ["O", 0.8403, 0.5024, 0.5251], ["O", 0.9984, 0.5997, 0.8618], ["Ta", 0.9833, 0.5522, 0.5462], ["O", 0.3902, 0.0201, 0.5408], ["O", 0.0205, 0.2513, 0.6542], ["O", 0.8552, 0.3571, 0.465], ["O", 0.2677, 0.7988, 0.9446], ["O", 0.7236, 0.2473, 0.8825], ["O", 0.5433, 0.7446, 0.8346], ["O", 0.3556, 0.4111, 0.5702], ["O", 0.7672, 0.8775, 0.91], ["O", 0.7485, 0.3568, 0.9469], ["O", 0.8852, 0.8514, 0.9761], ["Ta", 0.6973, 0.1255, 0.717], ["O", 0.3554, 0.5766, 0.7535], ["O", 0.1717, 0.1083, 0.4641], ["O", 0.5623, 0.134, 0.7422], ["Ta", 0.8887, 0.2796, 0.6819], ["Ta", 0.8802, 0.5873, 0.641], ["O", 0.5867, 0.0736, 0.5226], ["Si", 0.2407, 0.6685, 0.9465], ["O", 0.5797, 0.6574, 0.4682], ["O", 0.0188, 0.8748, 0.5743], ["O", 0.4353, 0.3057, 0.7582], ["Ta", 0.2704, 0.0288, 0.502], ["O", 0.7389, 0.9758, 0.7276], ["Si", 0.0475, 0.9757, 0.5439], ["O", 0.4441, 0.0166, 0.8015], ["O", 0.4783, 0.2589, 0.5388], ["O", 0.927, 0.4492, 0.9186], ["O", 0.8055, 0.0685, 0.5239], ["O", 0.4885, 0.8186, 0.9483], ["O", 0.6624, 0.1101, 0.6636], ["O", 0.9674, 0.6633, 0.7888], ["O", 0.9945, 0.089, 0.5622], ["O", 0.9289, 0.9562, 0.7699], ["O", 0.6058, 0.1925, 0.9523], ["O", 0.1785, 0.0003, 0.546], ["O", 0.9322, 0.2405, 0.8231], ["O", 0.7405, 0.3707, 0.8105], ["O", 0.7183, 0.681, 0.9704], ["O", 0.6066, 0.1278, 0.4426], ["Ta", 0.2758, 0.3348, 0.8544], ["O", 0.8053, 0.8614, 0.5586], ["O", 0.9571, 0.2576, 0.9548], ["O", 0.4425, 0.3112, 0.4594], ["Ta", 0.5695, 0.5815, 0.6472], ["Si", 0.6578, 0.2818, 0.9225], ["O", 0.5319, 0.507, 0.602], ["O", 0.3454, 0.9965, 0.9511], ["O", 0.1378, 0.4047, 0.9494], ["O", 0.3434, 0.4186, 0.7013], ["Si", 0.0422, 0.0222, 0.7811], ["O", 0.6019, 0.1891, 0.5976], ["Ta", 0.4951, 0.0779, 0.5763], ["Ta", 0.1242, 0.2512, 0.9319], ["O", 0.2578, 0.4292, 0.482], ["O", 0.1499, 0.1621, 0.9755], ["O", 0.2541, 0.8946, 0.4773], ["Ta", 0.5079, 0.8315, 0.5877], ["Ta", 0.2945, 0.2686, 0.57], ["Si", 0.1136, 0.5498, 0.6893], ["O", 0.778, 0.1242, 0.7768], ["O", 0.3553, 0.9015, 0.7219], ["O", 0.6648, 0.2898, 0.4878], ["O", 0.3817, 0.8827, 0.8849], ["O", 0.3765, 0.6162, 0.8291], ["O", 0.1228, 0.4324, 0.6659], ["Si", 0.7103, 0.1733, 0.6245], ["O", 0.3437, 0.8431, 0.8031], ["Ta", 0.8196, 0.7407, 0.9349], ["Ta", 0.4683, 0.1775, 0.7893], ["O", 0.727, 0.914, 0.8006], ["Ta", 0.3114, 0.9602, 0.765], ["O", 0.6983, 0.4943, 0.7488], ["O", 0.8721, 0.2628, 0.548], ["Si", 0.0378, 0.1713, 0.8453], ["Ta", 0.7853, 0.3585, 0.5177], ["Ta", 0.4659, 0.4833, 0.9275], ["Ta", 0.3043, 0.2791, 0.7261], ["Si", 0.869, 0.1304, 0.5597], ["O", 0.3264, 0.1293, 0.752], ["Si", 0.3477, 0.5527, 0.7071], ["O", 0.3408, 0.6534, 0.4936], ["O", 0.8036, 0.1039, 0.5998], ["O", 0.723, 0.8826, 0.4793], ["O", 0.1658, 0.6362, 0.9847], ["O", 0.0045, 0.9479, 0.5004], ["O", 0.4401, 0.9568, 0.6105], ["Ta", 0.7555, 0.2193, 0.8288], ["O", 0.1377, 0.6405, 0.4603], ["Si", 0.8815, 0.3699, 0.9525], ["O", 0.3506, 0.5902, 0.9494], ["Ta", 0.4785, 0.7411, 0.5012], ["O", 0.613, 0.4564, 0.6792], ["Ta", 0.7477, 0.9326, 0.8574], ["O", 0.7665, 0.5931, 0.8123], ["O", 0.5649, 0.5361, 0.9685], ["O", 0.3918, 0.3784, 0.9683], ["O", 0.0338, 0.1786, 0.8917], ["O", 0.7798, 0.282, 0.639], ["Si", 0.6921, 0.4916, 0.7965], ["O", 0.1794, 0.3259, 0.7516], ["O", 0.9328, 0.5027, 0.5986], ["O", 0.1418, 0.5764, 0.5522], ["O", 0.1737, 0.3003, 0.6041], ["O", 0.5697, 0.5222, 0.8139], ["O", 0.379, 0.231, 0.8316], ["O", 0.5501, 0.7326, 0.6262], ["O", 0.075, 0.5412, 0.7338], ["O", 0.2345, 0.2393, 0.6767], ["O", 0.592, 0.9542, 0.8594], ["O", 0.2478, 0.2343, 0.9006], ["O", 0.595, 0.8019, 0.5363], ["Si", 0.2995, 0.5593, 0.7964], ["O", 0.5615, 0.3683, 0.9106], ["O", 0.0429, 0.0449, 0.8286], ["O", 0.5168, 0.5871, 0.8876], ["Si", 0.3764, 0.8769, 0.9336], ["O", 0.4044, 0.7626, 0.5552], ["O", 0.9617, 0.6724, 0.9428], ["Si", 0.7154, 0.4297, 0.7078], ["O", 0.4034, 0.0964, 0.4738], ["O", 0.8716, 0.8267, 0.8439], ["Ta", 0.0364, 0.301, 0.7761], ["O", 0.5054, 0.4953, 0.5113], ["O", 0.7285, 0.2963, 0.7158], ["O", 0.6717, 0.386, 0.5559], ["O", 0.4505, 0.6059, 0.6827], ["O", 0.0117, 0.6182, 0.6685], ["Si", 0.913, 0.7942, 0.5721], ["O", 0.1771, 0.6143, 0.7967], ["O", 0.7993, 0.6607, 0.8878], ["O", 0.8052, 0.0727, 0.853], ["O", 0.2562, 0.213, 0.5211], ["O", 0.1289, 0.4099, 0.8732], ["Si", 0.1432, 0.3058, 0.6504], ["O", 0.2351, 0.6067, 0.688]]}, "definitions": "The barrier for holes is the channel's valence edge less the insulator's, and that for electrons is the insulator's conduction edge less the channel's. By our own rule, the glass's valence edge passes over one filled level for every 20 anions, which in oxides usually puts it 0.2 to 0.7 eV under the highest, and with nitrogen can put it further. Its conduction edge passes over up to as many empty levels that are spread over fewer than ten atoms.", "run_times": ["r²SCAN and HSE06 on the channel's crystal in our DFT code (8 atoms): 118 s on 16 vCPUs (AMD EPYC).", "melt, quench and vibrations of the glass with PET-MAD, 6 runs (99 atoms): 1,942 to 2,043 s each on 4 vCPUs (AMD EPYC).", "r²SCAN relaxation of the glass in our DFT code, 6 runs (99 atoms): 217 to 488 s each on 16 vCPUs (AMD EPYC, Intel Xeon).", "levels of the glass in our DFT code, once with HSE06 and twice with dielectric-dependent PBE0, 6 runs (99 atoms): 219 to 528 s each on 16 vCPUs (AMD EPYC, Intel Xeon).", "melt and quench of the insulator on the channel with PET-MAD, 10 runs (255 atoms): 766 to 1,363 s each on 16 vCPUs (AMD EPYC, Intel Xeon).", "r²SCAN relaxation of the stack in our DFT code, 10 runs (255 atoms): 308 to 618 s each on 16 vCPUs (AMD EPYC, Intel Xeon)."]}